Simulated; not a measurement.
{"formula": "Sr2Cu3O4Br2", "space_group": "I4/mmm", "property": "electric field gradients and quadrupole couplings", "method": {"name": "r²SCAN+U (U = 3 eV on Cu)", "program": "dft", "known_error": "In our tests on 74 crystals, none a known magnet or with a U, 83 quadrupole couplings lay typically 10% from the measured ones, but small ones can be far off, and in four salts with nearly degenerate d orbitals Fe's Mössbauer splittings were mostly 1.6 to 3 times too large."}, "notes": ["The gradients are for atoms at rest. Vzz is the tensor's principal value of largest size. A coupling is the size of eQVzz/h, for the isotope's tabulated quadrupole moment Q (Stone, IAEA, INDC(NDS)-0833, 2021). A site's number counts its element's sites in the structure's order.", "The gradients are those of the magnetic state, whose order, uneven filling of the orbitals or slight distortion can give a site a gradient or an asymmetry that the structure's symmetry forbids. Where it makes a site's atoms differ, the largest is given. An NQR line leaves out the hyperfine field of that order, which would split it.", "The remaining notes are on the crystal's structure and ground state.", "In our tests on ten oxides and oxychlorides of divalent Cu, the gap in r²SCAN with a U missed measured ones by 0.4 eV on average, and was from 1.0 too narrow to 0.4 too wide.", "r²SCAN+U can choose the wrong magnetic order, or give one to a crystal that really has none."], "caution": "The crystal's structure or ground state is in some doubt; see the notes after the results.", "values": {"sites": {"Sr": {"Vzz_1e21_V_per_m2": -0.132, "asymmetry": 0.08, "isotope": "87Sr", "quadrupole_coupling_size_MHz": 0.976, "highest_NQR_line_MHz": 0.163}, "Cu1": {"Vzz_1e21_V_per_m2": -6.87, "asymmetry": 0.0, "Vzz_axis": "along c", "isotope": "63Cu", "quadrupole_coupling_size_MHz": 36.5, "highest_NQR_line_MHz": 18.3}, "Cu2": {"Vzz_1e21_V_per_m2": -8.06, "asymmetry": 0.07, "Vzz_axis": "along c", "isotope": "63Cu", "quadrupole_coupling_size_MHz": 42.9, "highest_NQR_line_MHz": 21.5}, "O": {"Vzz_1e21_V_per_m2": 7.83, "asymmetry": 0.72, "isotope": "17O", "quadrupole_coupling_size_MHz": 4.85, "highest_NQR_line_MHz": 1.34}, "Br": {"Vzz_1e21_V_per_m2": 2.4, "asymmetry": 0.0, "isotope": "79Br", "quadrupole_coupling_size_MHz": 17.9, "highest_NQR_line_MHz": 8.95}}}, "structure": {"cell": {"a": 5.487, "c": 13.404}, "sites": [["Sr", "4e", 0, 0, 0.3705], ["Cu", "2a", 0, 0, 0], ["Cu", "4c", 0, 0.5, 0], ["O", "8h", 0.2512, 0.2512, 0], ["Br", "4d", 0, 0.5, 0.25]], "relaxed_in": "r²SCAN+U (U = 3 eV on Cu)", "starting_structure": "a measured one from the Crystallography Open Database"}, "ground_state": {"method": "r²SCAN+U", "program": "dft", "energy_above_hull_meV_per_atom": 4, "magnetic_order": "ferrimagnetic", "kind_of_order_is_decided_in_this_method": false}, "notes_on_the_results": {"notes": ["By Löwdin's projections, Cu1's d orbitals hold 9.30 electrons, and dxy + dx²−y² − (dxz + dyz)/2 − dz² is −0.60, with z along the axis of Vzz; Cu2's d orbitals hold 9.31 electrons, and dxy + dx²−y² − (dxz + dyz)/2 − dz² is −0.58, with z along the axis of Vzz. These counts move charge from anions to cations, so they compare only between sites with like neighbours, and to about 0.03 electron. A positive imbalance makes Vzz more positive, but uneven p orbitals, which aren't counted, often outweigh it.", "The remaining notes are on the crystal's structure and ground state.", "The magnetic order is undecided, since the lowest states are too close to rank with confidence.", "The electrons with a U may settle in several states, and this is the lowest that a search found in this cell."]}, "run_times": {"this_property": ["r²SCAN+U single point with electric field gradients (11 atoms, 200 k-points, spin-polarised): 48 s on 4 vCPUs (AMD EPYC).", "r²SCAN+U single point (11 atoms, 200 k-points, spin-polarised): 53 s on 4 vCPUs (AMD EPYC).", "Together these used 6.7 vCPU-minutes."]}}